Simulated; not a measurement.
{"subject": "Diffusion of one Co adatom on Cu(100) with Ir in a quarter of its top layer", "series": ["Adatoms on Cu(100) with Ir in a quarter of its top layer, in which the adatom changes", "Co adatoms on Cu(100), with a solute in a quarter of its top layer, in which the solute changes"], "substrate": "The cell has Cu₇₆Ir₄ and one adatom, in 10.07 × 10.07 Å at 90°, and is 22.6 Å high. It was cut from the fcc crystal (a = 3.561 Å in r²SCAN+rVV10), with close-packed rows along x, and its lowest 32 atoms are held. The added element's arrangement is a chosen model, p(2×2), and wasn't compared with others, such as mixed, clustered or misfitted ones. The clean slab was relaxed in each semilocal method, also from one random shake, which found nothing lower by over 0.02 eV. The lowest site's slab was also relaxed without its adatom. It ended under that clean slab, by 0.29 eV in r²SCAN+rVV10 (with atoms moved by up to 1.3 Å), 0.24 eV in PBEsol (with atoms moved by up to 1.3 Å) and 0.19 eV in RPBE (with atoms moved by up to 1.4 Å). So there adsorption energies count from that reconstructed layer, which this cell's size may select, and whose arrangement the site may or may not share. The clean surface's other values, the changes from it and the names of places are of the first structure. No other reconstruction was tried, whatever the real face does.", "method": {"r²SCAN+rVV10": "Plane-wave PAW in the DFT code, with a cutoff of 570 eV (the middle of a smooth one), 3 × 3 k-points centred on Γ, Gaussian smearing of 0.15 eV extrapolated to zero, and a dipole correction. Spin is collinear, with a free moment. Each site and saddle is converged to 0.03 eV/Å on DFT's own forces, and each saddle's DFT curvature along its path is negative or nearly zero, unless a doubt says otherwise. Forces had an SCF tolerance of 1e-6 eV an atom, which is looser than the default. Each energy had the default, and the program's search for lower electronic states.", "PBEsol": "Converged in the same way at its own lattice constant (+0.1%), with a cutoff of 420 eV. Its points began at r²SCAN+rVV10's, and it had no search of its own for other sites or paths.", "RPBE": "Converged in the same way at its own lattice constant (+3.2%), with a cutoff of 420 eV. It had a search of its own, from r²SCAN+rVV10's paths.", "search": "The learned potential PET-OMat-S v1.0.0, corrected to this case's 68 r²SCAN+rVV10 points, proposed the structures. From 9 unlike places it found 4 sites and traced 39 paths between sites, and 6 exchanges with one surface atom, of which DFT followed the lowest if it came within about 0.6 eV of the hops. Every energy here is DFT's, but which sites a saddle joins, and the stability of each point in other directions, rest on that corrected potential.", "left_out": "The energies have no zero-point or thermal part, and no spin–orbit coupling. The cell is neutral, and the surface has no defects but those named."}, "known_errors": ["No measurement on a strained, capped, alloyed or partly covered metal was compared. Against 87 measured barriers on flat faces, mostly of metals, r²SCAN+rVV10's median error is 26% (0.08 eV), more often too high than too low, which misses our mark of 20%. Between cases that share an adatom or a substrate and differ by over 0.1 eV, it has the right order in 169 of 186 pairs, with a mean error of 47% of the mean difference. The measurements have errors too, and those of different laboratories sometimes differ severalfold. On the 67 that all three have, the median errors are 25% in r²SCAN+rVV10, 26% in PBEsol and 19% in RPBE.", "Against 26 measured adsorption energies of metal atoms, nearly all on metals, r²SCAN+rVV10's median error is 26% (0.53 eV; always guessing the measured median gives 15%), and it binds too strongly in 21. That misses our mark of 10%.", "A harder search from other starts, begun on another potential, was made for 24 random cases of this sort. It changed none of 31 barriers by over 0.03 eV, and 2 more had a value in only one of the searches. Rearranged structures are only met by chance, and it met one over 0.1 eV below the usual search's lowest in 1 of those cases. In one its lowest site was 1.6 eV (20%) higher.", "In 15 random cases on flat metals, two more layers with a finer k-mesh and more vacuum changed barriers by a mean of 0.01 eV (2% of their mean size) and at most 0.03 eV, and adsorption energies by a mean of 0.04 eV (1% or less of their mean size) and at most 0.14 eV. In 1 case the larger cell gave no barrier. In one more the two cells' lowest sites were unlike structures, 2.8 eV apart.", "In 11 random cases on flat metals, a wider cell changed barriers by a mean of 0.01 eV (3% of their mean size) and at most 0.07 eV, and adsorption energies by a mean of 0.04 eV (1% of their mean size) and at most 0.11 eV. In one more the two cells' lowest sites were unlike structures, 1.1 eV apart."], "meanings": "An adsorption energy is from the clean slab and the free atom, and is negative where the atom binds. A barrier for hopping is the highest saddle on the lowest route that was found from the adatom's lowest site to a copy of it, less that site's energy. A structure counts as rearranged, and not as a site, if an atom of the slab has left its place, or if the adatom lies over 2 Å below where it would touch the slab from above (by covalent radii). In an exchange the adatom takes a surface atom's place, and that atom becomes the adatom. Its barrier also counts from the lowest site.", "doubts": ["Some of these results are doubtful; see the notes after them."], "energies_eV": {"barrier for hopping, in the easiest direction": {"RPBE": 0.419}, "barrier for exchange with a surface atom": {"r²SCAN+rVV10": 0.67, "PBEsol": 0.483, "RPBE": 0.265}, "adsorption energy": {"r²SCAN+rVV10": -3.931, "PBEsol": -4.358, "RPBE": -3.216}}, "not_found": ["The barrier for hopping in the easiest direction isn't given in r²SCAN+rVV10 and PBEsol, as a structure that it uses has a whole endless row of the surface slid along, which only so small a cell allows."], "agreement_between_methods": ["The adsorption energy spans 1.142 eV among these 3 methods, or 30% of their mean size.", "They agree on the sign of each energy that more than one of them gives."], "rates_per_second": {"about": "At 25, 100, 250 and 400 °C, for crossing one copy of that saddle from the site that its barrier counts from, by transition-state theory with no tunnelling or recrossing. Every method takes r²SCAN+rVV10's prefactors, which treat the adatom alone, on a held slab, as a quantum harmonic oscillator. The prefactors haven't been checked against measurements, and an error of 0.1 eV in a barrier changes a rate 49-fold at 25 °C and 5.6-fold at 400 °C.", "hopping, in the easiest direction": {"prefactor": "4.3e12, 4.3e12, 4.3e12, 4.3e12 (from vibrations of 3.9, 4.4 and 6.0 THz at the site, and 3.6 and 6.6 THz across the saddle)", "RPBE": "3.6e5, 9.4e6, 3.9e8, 3.1e9"}, "exchange with a surface atom": {"prefactor": "4.3e12, 4.3e12, 4.3e12, 4.3e12 (assumed to be that for hopping in the easiest direction, so these rates may be tenfold off or more)", "r²SCAN+rVV10": "2.0e1, 3.8e3, 1.5e6, 4.1e7", "PBEsol": "3.0e4, 1.3e6, 9.5e7, 1.0e9", "RPBE": "1.4e8, 1.1e9, 1.2e10, 4.4e10", "fastest_over_slowest": "7.0e6, 3.0e5, 8.0e3, 1.1e3"}}, "routes_in_r²SCAN+rVV10": {"barrier for exchange with a surface atom": "On the corrected potential the Cu atom that is pushed out ends 3.8 Å from where the adatom was."}, "sites_and_saddles_in_r²SCAN+rVV10": {"lowest site": {"nearest_neighbours_A": "1 Ir at 2.38, 2 Cu at 2.42, 1 Cu at 2.43", "height_over_the_clean_slab's_outermost_atom_A": 1.49, "most_displaced_atom_of_the_slab": "Cu, by 1.31 Å, with its neighbours 1 Cu at 2.47, 1 Cu at 2.48, 1 Cu at 2.49, 1 Cu at 2.58, 1 Cu at 2.59, 1 Cu at 2.60, 1 Ir at 2.66, 1 Ir at 2.67 Å", "adatom's_Bader_charge_e": 0.27, "adatom's_Hirshfeld_moment_muB": 2.19, "cell's_moment_muB": 2.41, "atoms_around_the_adatom_A": "Co 0.00 0.00 0.00; Ir -1.29 1.36 -1.46; Cu -1.32 -1.44 -1.43; Cu 1.27 1.49 -1.43; Cu 1.26 -1.49 -1.45; Cu -0.01 -0.09 -3.16; Cu -0.05 3.70 -1.19; Cu 2.47 -0.08 -3.20; Cu -2.56 -0.07 -3.20; Cu -0.03 2.45 -3.34; Cu -0.02 -2.64 -3.23"}, "saddle of the hop, whose barrier isn't given": {"energy_over_the_lowest_site_eV": 0.523, "nearest_neighbours_A": "1 Ir at 2.33, 1 Cu at 2.36", "height_over_the_clean_slab's_outermost_atom_A": 1.92, "most_displaced_atom_of_the_slab": "Cu, by 1.34 Å, with its neighbours 1 Cu at 2.47, 1 Cu at 2.48, 1 Cu at 2.49, 1 Cu at 2.57, 1 Cu at 2.62, 1 Cu at 2.63, 1 Ir at 2.68, 1 Ir at 2.69 Å", "adatom's_Bader_charge_e": 0.3, "adatom's_Hirshfeld_moment_muB": 2.26, "cell's_moment_muB": 2.54, "change_in_the_work_function_eV": -0.55, "adatom's_rough_share_of_the_motion_along_the_path": 0.95, "atoms_around_the_adatom_A": "Co 0.00 0.00 0.00; Ir 1.26 0.08 -1.96; Cu -1.33 0.17 -1.94; Cu -0.01 2.43 -1.56; Cu -1.26 -2.48 -1.87; Cu 1.24 -2.56 -1.86; Cu 2.47 2.46 -1.63; Cu -0.02 -1.31 -3.68; Cu -2.57 2.47 -1.62; Cu -0.02 1.24 -3.79"}, "saddle of the exchange": {"energy_over_the_lowest_site_eV": 0.67, "nearest_neighbours_A": "1 Ir at 2.28, 1 Cu at 2.28, 1 Cu at 2.38, 1 Cu at 2.61", "height_over_the_clean_slab's_outermost_atom_A": 0.84, "most_displaced_atom_of_the_slab": "Cu, by 1.45 Å, with its neighbours 1 Co at 2.28, 1 Cu at 2.32, 1 Ir at 2.35, 1 Cu at 2.50, 1 Cu at 2.59 Å", "adatom's_Bader_charge_e": 0.3, "adatom's_Hirshfeld_moment_muB": 2.18, "cell's_moment_muB": 2.63, "adatom's_rough_share_of_the_motion_along_the_path": 0.47, "atoms_around_the_adatom_A": "Co 0.00 0.00 0.00; Ir 0.61 2.02 -0.86; Cu 1.40 -1.80 -0.04; Cu -1.99 -1.02 -0.83; Cu -0.65 0.36 -2.50; Cu -1.92 1.75 -0.77; Cu 1.85 0.40 -2.49; Cu -0.63 -2.19 -2.49; Cu 3.27 -0.63 -0.78; Cu 3.12 1.93 -0.81; Cu 1.87 -2.15 -2.47; Ir 0.56 -3.83 -0.86; Cu -0.71 2.91 -2.74; Cu -3.16 0.36 -2.57"}, "end of the exchange": {"nearest_neighbours_A": "1 Cu at 2.44, 1 Cu at 2.52, 1 Cu at 2.54, 3 Cu at 2.56, 1 Cu at 2.57, 1 Ir at 2.62, 1 Ir at 2.68", "height_over_the_clean_slab's_outermost_atom_A": 0.08, "most_displaced_atom_of_the_slab": "Cu, by 2.47 Å, with its neighbours 2 Cu at 2.41, 1 Ir at 2.44, 1 Co at 2.44 Å", "place": "in the place of the atom that it pushed out", "adatom's_Bader_charge_e": 0.3, "adatom's_Hirshfeld_moment_muB": 2.01, "cell's_moment_muB": 2.21, "atoms_around_the_adatom_A": "Co 0.00 0.00 0.00; Cu 1.38 -1.38 1.47; Cu -2.52 -0.01 -0.08; Cu -1.26 1.24 -1.83; Cu 2.55 0.09 -0.05; Cu -1.26 -1.29 -1.81; Cu 1.28 1.25 -1.84; Cu 1.30 -1.29 -1.80; Ir 0.01 2.62 -0.08; Ir 0.01 -2.68 -0.07; Cu 0.01 -0.03 -3.63; Cu -2.51 2.72 -0.05; Cu 2.53 2.73 -0.05; Cu -2.50 -2.77 -0.07; Cu 2.56 -2.84 -0.03"}, "other site 1": {"energy_over_the_lowest_site_eV": 0.0, "nearest_neighbours_A": "1 Ir at 2.38, 2 Cu at 2.42, 1 Cu at 2.43", "height_over_the_clean_slab's_outermost_atom_A": 1.49, "most_displaced_atom_of_the_slab": "Cu, by 1.34 Å, with its neighbours 1 Cu at 2.46, 1 Cu at 2.47, 1 Cu at 2.49, 1 Cu at 2.56, 1 Cu at 2.58, 1 Cu at 2.60, 1 Ir at 2.67, 1 Ir at 2.70 Å", "adatom's_Bader_charge_e": 0.27, "adatom's_Hirshfeld_moment_muB": 2.19, "cell's_moment_muB": 2.41, "atoms_around_the_adatom_A": "Co 0.00 0.00 0.00; Ir 1.29 1.36 -1.46; Cu 1.32 -1.44 -1.43; Cu -1.27 1.49 -1.43; Cu -1.26 -1.49 -1.45; Cu 0.01 -0.09 -3.16; Cu 0.05 3.70 -1.19; Cu -2.47 -0.09 -3.19; Cu 2.56 -0.07 -3.20; Cu 0.02 2.45 -3.34; Cu 0.02 -2.64 -3.23"}}, "in_the_other_searches": {"RPBE": {"lowest site": {"nearest_neighbours_A": "1 Ir at 2.35, 1 Cu at 2.43, 2 Cu at 2.49", "size_of_the_adatom's_moment_muB": 2.1}, "saddle of the easiest hop": {"nearest_neighbours_A": "1 Ir at 2.29, 1 Cu at 2.35", "size_of_the_adatom's_moment_muB": 2.21}}}, "clean_surface": {"work_function_eV": {"r²SCAN+rVV10": 5.06, "PBEsol": 5.09, "RPBE": 4.75}, "top_layer's_d_band_centre_from_the_Fermi_level_eV": {"r²SCAN+rVV10": {"Cu": -2.37, "Ir": -1.64}}}, "free_atom": {"moment_muB": {"r²SCAN+rVV10": 3.0, "PBEsol": 3.0, "RPBE": 3.0}}, "notes_on_the_results": {"doubts": ["The search met a structure in which the atom has gone beneath the surface, or displaced or reacted with its atoms, and which is 0.25 eV lower in RPBE. So any barriers are those of a metastable adatom, and the barrier to that structure, which wasn't calculated, may be lower.", "At the saddle of the exchange an atom far from the adatom has moved by 1.2 Å, so its energy probably depends on the cell's size.", "At the end of the exchange an atom far from the adatom has moved by 1.3 Å, so its energy probably depends on the cell's size."]}, "run_times": ["r²SCAN+rVV10 relaxation of a bulk metal in the DFT code (1 atoms): 8 s on 8 vCPUs (AMD EPYC).", "r²SCAN+rVV10 relaxation of a clean slab (80 atoms): 699 s on 16 vCPUs (AMD EPYC).", "search for sites and paths on the learned potential PET-OMat-S v1.0.0 (81 atoms): 1,355 s on 8 vCPUs (AMD EPYC).", "r²SCAN+rVV10 single points that steer the search in the DFT code, 18 runs (81 atoms): 340 to 1,963 s each on 16 vCPUs (AMD EPYC, AMD EPYC 9755, Intel Xeon, Intel Xeon 6975P-C).", "search for sites and paths on the learned potential PET-OMat-S v1.0.0, corrected to the DFT points so far, 14 runs (81 atoms): 487 to 1,548 s each on 16 vCPUs (AMD EPYC, Intel Xeon).", "r²SCAN+rVV10 points that settle a minimum, and its search for lower states, in the DFT code, 4 runs (81 atoms): 1,104 to 2,042 s each on 16 vCPUs (AMD EPYC, Intel Xeon).", "r²SCAN+rVV10 points that settle a saddle, and its search for lower states, in the DFT code, 8 runs (81 atoms): 1,181 to 4,420 s each on 16 vCPUs (AMD EPYC, Intel Xeon).", "r²SCAN+rVV10 single point of a clean slab, with the search for lower states, in the DFT code (80 atoms): 666 s on 16 vCPUs (AMD EPYC).", "r²SCAN+rVV10 states of a free atom in the DFT code (1 atoms): 275 s on 8 vCPUs (AMD EPYC).", "r²SCAN+rVV10 single points for the adatom's vibrations in the DFT code, 2 runs (81 atoms): 3,116 to 3,526 s each on 16 vCPUs (Intel Xeon).", "PBEsol relaxation of a bulk metal in the DFT code (1 atoms): 7 s on 8 vCPUs (AMD EPYC).", "PBEsol relaxation of a clean slab, 2 runs (80 atoms): 27 to 272 s each on 16 vCPUs (AMD EPYC, Intel Xeon).", "PBEsol single point of a clean slab, with the search for lower states, in the DFT code (80 atoms): 340 s on 16 vCPUs (Intel Xeon).", "PBEsol states of a free atom in the DFT code (1 atoms): 26 s on 8 vCPUs (AMD EPYC).", "PBEsol points that settle a minimum, and its search for lower states, in the DFT code (81 atoms): 655 s on 16 vCPUs (Intel Xeon).", "PBEsol points that settle a saddle, and its search for lower states, in the DFT code, 4 runs (81 atoms): 446 to 823 s each on 16 vCPUs (AMD EPYC).", "RPBE relaxation of a bulk metal in the DFT code (1 atoms): 6 s on 8 vCPUs (AMD EPYC).", "RPBE relaxation of a clean slab, 2 runs (80 atoms): 21 to 402 s each on 16 vCPUs (AMD EPYC, Intel Xeon).", "RPBE single point of a clean slab, with the search for lower states, in the DFT code (80 atoms): 350 s on 16 vCPUs (AMD EPYC).", "RPBE states of a free atom in the DFT code (1 atoms): 30 s on 8 vCPUs (AMD EPYC).", "RPBE points that settle a minimum, and its search for lower states, in the DFT code (81 atoms): 884 s on 16 vCPUs (AMD EPYC).", "RPBE points that settle a saddle, and its search for lower states, in the DFT code, 4 runs (81 atoms): 1,003 to 1,332 s each on 16 vCPUs (AMD EPYC, Intel Xeon).", "RPBE single points that steer the search in the DFT code, 10 runs (81 atoms): 16 to 44 s each on one H100.", "RPBE points that settle a minimum, and its search for lower states, in the DFT code, 4 runs (81 atoms): 38 to 54 s each on one H100.", "RPBE points that settle a saddle, and its search for lower states, in the DFT code, 7 runs (81 atoms): 43 to 67 s each on one H100.", "r²SCAN+rVV10 points that settle a minimum, and its search for lower states, in the DFT code (81 atoms): 84 s on one H100.", "r²SCAN+rVV10 relaxation of a clean slab (80 atoms): 14 s on one H100.", "r²SCAN+rVV10 single point of a clean slab, with the search for lower states, in the DFT code (80 atoms): 38 s on one H100.", "PBEsol relaxation of a clean slab (80 atoms): 11 s on one H100.", "PBEsol single point of a clean slab, with the search for lower states, in the DFT code (80 atoms): 28 s on one H100.", "RPBE relaxation of a clean slab (80 atoms): 20 s on one H100.", "RPBE single point of a clean slab, with the search for lower states, in the DFT code (80 atoms): 21 s on one H100."]}